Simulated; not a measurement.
{"formula": "C10H10N6", "space_group": "P-1", "property": "band gap", "method": {"name": "HSE06, without phonons or spin–orbit coupling, but for the values that name the coupling", "program": "dft", "known_error": "In our tests on crystals of molecules or rare-gas atoms, HSE06's gap was 2 to 4.6 eV narrower than our G₀W₀'s and 3.8 narrower than one measured band gap, though 0.3 above one edge of absorption."}, "notes": ["HSE06's band edges were sought on its k-mesh, at points where the ground state's bands lie at or near their edges, and where its own levels pointed to a narrower gap. So a place that symmetry doesn't fix is usually taken from those bands, and is only rough.", "Coordinates of k are in the reciprocal axes of the conventional cell."], "values": {"band_gap_eV": 5.51, "gap_type": "indirect, but nearly direct", "valence_top_at": "near k = (−0.57, 0.17, 0.37)", "conduction_bottom_at": "near k = (0.27, 0.03, 0.26)", "least_direct_gap_eV": 5.52, "least_direct_gap_at": "near k = (0.41, 0.06, 0.21)", "band_gap_with_spin_orbit_eV": 5.51}, "structure": {"cell": {"a": 7.573, "b": 7.685, "c": 9.377, "alpha": 97.59, "beta": 101.68, "gamma": 109.63}, "sites": [["C", "2i", 0.0631, 0.3313, 0.3126], ["C", "2i", 0.0877, 0.3016, 0.0451], ["C", "2i", 0.1763, 0.9304, 0.3426], ["C", "2i", 0.2128, 0.4148, 0.9775], ["C", "2i", 0.2372, 0.1978, 0.4979], ["C", "2i", 0.2713, 0.0325, 0.4899], ["C", "2i", 0.282, 0.8916, 0.8175], ["C", "2i", 0.3355, 0.5728, 0.0916], ["C", "2i", 0.4166, 0.7076, 0.721], ["C", "2i", 0.4599, 0.8805, 0.8183], ["H", "2i", -0.0283, 0.1653, 1.0012], ["H", "2i", 0.1202, 0.4534, 0.4057], ["H", "2i", 0.1714, 0.7941, 0.2907], ["H", "2i", 0.2131, 0.3878, 0.8618], ["H", "2i", 0.2402, 1.0002, 0.869], ["H", "2i", 0.2783, 0.3194, 0.587], ["H", "2i", 0.3569, 0.9933, 0.5769], ["H", "2i", 0.4538, 0.6953, 0.085], ["H", "2i", 0.399, 0.0149, 0.1234], ["H", "2i", 0.5153, 0.6454, 0.6896], ["N", "2i", 0.0908, 0.0253, 0.2631], ["N", "2i", 0.1295, 0.188, 0.3602], ["N", "2i", 0.1463, 0.7317, 0.7239], ["N", "2i", 0.1376, 0.3936, 0.1898], ["N", "2i", 0.226, 0.6164, 0.6639], ["N", "2i", 0.2911, 0.5599, 0.2209]], "relaxed_in": "r²SCAN+rVV10", "starting_structure": "a measured one from the Crystallography Open Database"}, "ground_state": {"method": "r²SCAN+rVV10", "program": "dft", "energy_above_hull_meV_per_atom": 292, "band_gap_eV": 4.61, "magnetic_order": "none"}, "notes_on_the_results": {"notes": ["At their nearest, the two edges' k-points lie 0.26 Å⁻¹ apart.", "Spin–orbit coupling doesn't change the gap in r²SCAN on this structure, and so is taken not to change HSE06's.", "The remaining notes are on the crystal's structure and ground state.", "Its volume ends 7% smaller than in the measured structure from which it began. The calculation leaves out thermal and zero-point expansion."]}, "run_times": {"this_property": ["HSE06 single point with band energies (52 atoms, 18 k-points, bands at 9 k-points): 34 s on 16 vCPUs (Intel Xeon).", "r²SCAN single point, 2 runs (52 atoms): 6 s (3×3×3 k-mesh) and 19 s (100 k-points) on 16 vCPUs (AMD EPYC).", "r²SCAN single point with band energies, 3 runs (52 atoms, 3×3×3 k-mesh): from 10 s (bands at 15 k-points) to 22 s (bands at 107 k-points) on 16 vCPUs, summing to 43 s.", "r²SCAN+SOC single point with band energies (52 atoms, 3×3×3 k-mesh, with a search for the band edges over many further k-points): 17 s on 16 vCPUs (AMD EPYC).", "Together these used 32 vCPU-minutes.", "Of these, the runs added for a study of the band edges with spin–orbit coupling (methods run: r²SCAN, r²SCAN+SOC) used 23 vCPU-minutes.", "A calculation may also rest on runs that weren't added for it."]}}